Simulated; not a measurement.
{"formula": "Ti2Ni", "space_group": "Fd-3m", "property": "vacancy", "of": {"defect": "Ni vacancy", "charge": 0}, "method": {"name": "r²SCAN supercell, relaxed in a fixed cell", "program": "dft", "known_error": "In 25 pure metals the vacancy's energy was 0.3 eV from the measured one on average and up to 1.1 eV off; no alloy or metallic compound was checked, and of magnetic compounds only two oxides, whose O vacancies were 0.3 and 0.9 eV too high."}, "notes": ["It is in a ferromagnetic supercell of 96 atoms that repeats every 11.2 Å.", "In the compound the chemical potential of Ni is at most its element's, and wherever it is lower, the vacancy costs less by as much."], "caution": "The crystal's structure or ground state is in some doubt; see the notes after the results.", "structure": {"origin_choice": 2, "cell": {"a": 11.24}, "sites": [["Ti", "16c", 0, 0, 0], ["Ti", "48f", 0.4385, 0.125, 0.125], ["Ni", "32e", 0.2165, 0.2165, 0.2165]], "relaxed_in": "r²SCAN", "starting_structure": "a measured one from the Crystallography Open Database"}, "values": {"formation_energy_with_its_atom_put_in_its_element_eV": 1.68, "the_same_with_no_atom_moved_eV": 2.45, "element_as": "ferromagnetic fcc Ni (space group Fm-3m)", "change_of_net_moment_muB": null}, "ground_state": {"method": "r²SCAN", "program": "dft", "energy_above_hull_meV_per_atom": 0, "magnetic_order": "ferromagnetic", "kind_of_order_is_decided_in_this_method": false}, "notes_on_the_results": {"notes": ["Relaxing moves the nearest atoms: 9 Ti by between 0.34 Å inwards and 0.11 Å outwards; 3 Ni by 0.12 Å outwards. The distances that shorten by 0.4 Å or more, to under 3.6 Å, are 3 Ti–Ti from 3.97 to 3.39 Å.", "The vacancy is set against the supercell relaxed without it, which lies 0.03 eV under the undistorted crystal. A learned potential (PET-OMat) gave DFT its first guess, and found no other low minimum by pushing the atoms around this vacancy. From the undistorted crystal, DFT reached the same energy.", "The net moment changed by +21.5 μB, which is so much that the whole supercell's magnetisation has probably changed. So it isn't given as the vacancy's own, and the energy includes any such change.", "The remaining notes are on the crystal's structure and ground state.", "The magnetic order is undecided, since the lowest states are too close to rank with confidence. DFT often gives a metal weak moments that the real one lacks, so this one's may not be real."]}, "run_times": {"this_property": ["The learned potential PET-OMat, relaxations of a supercell with a vacancy (95 atoms, 1 defect position): 40 s on 16 vCPUs (AMD EPYC).", "r²SCAN relaxation in a fixed cell, 3 runs (3×3×3 k-mesh, spin-polarised): from 15 min (96 atoms, 9 steps) to 41 min (95 atoms, 13 steps) on 16 vCPUs (AMD EPYC), summing to 72 min.", "r²SCAN single point, 3 runs (spin-polarised): from 34 s (24 atoms, 500 k-points) to 4.0 min (95 atoms, 3×3×3 k-mesh) on 16 vCPUs (AMD EPYC), summing to 5.2 min.", "r²SCAN single point, 2 runs (24 atoms, 108 k-points, spin-polarised): 46 to 58 s each on 4 vCPUs (AMD EPYC).", "r²SCAN single point, 2 runs (5×5×5 k-mesh, spin-polarised): 7.3 min (96 atoms) and 8.2 min (95 atoms) on 32 vCPUs (AMD EPYC).", "Together these used 29 vCPU-hours.", "Its runs, timed or not, include those on the perfect crystal, but not any shared ones behind its element's energy."]}}